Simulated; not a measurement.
{"formula": "Rb3NaAg2As2", "space_group": "Pm", "property": "electric field gradients and quadrupole couplings", "method": {"name": "r²SCAN+rVV10", "program": "dft", "known_error": "In our tests on 74 crystals, 83 quadrupole couplings of various elements lay typically 10% from the measured ones, and within 25% four times in five, though small ones can be far off."}, "notes": ["The gradients are for atoms at rest. Vzz is the tensor's principal value of largest size. A coupling is the size of eQVzz/h, for the isotope's tabulated quadrupole moment Q (Stone, IAEA, INDC(NDS)-0833, 2021). A site's number counts its element's sites in the structure's order.", "The remaining notes are on the crystal's structure and ground state.", "The gap in r²SCAN+rVV10 is typically 20 to 30% too narrow, by our tests."], "values": {"sites": {"Rb1": {"Vzz_1e21_V_per_m2": -3.07, "asymmetry": 0.74, "isotope": "87Rb", "quadrupole_coupling_size_MHz": 9.9, "highest_NQR_line_MHz": 5.39}, "Rb2": {"Vzz_1e21_V_per_m2": -2.66, "asymmetry": 0.66, "isotope": "87Rb", "quadrupole_coupling_size_MHz": 8.58, "highest_NQR_line_MHz": 4.59}, "Rb3": {"Vzz_1e21_V_per_m2": -3.54, "asymmetry": 0.07, "isotope": "87Rb", "quadrupole_coupling_size_MHz": 11.4, "highest_NQR_line_MHz": 5.72}, "Na": {"Vzz_1e21_V_per_m2": 0.93, "asymmetry": 0.6, "isotope": "23Na", "quadrupole_coupling_size_MHz": 2.33, "highest_NQR_line_MHz": 1.23}, "Ag": {"Vzz_1e21_V_per_m2": -20.4, "asymmetry": 0.24}, "As1": {"Vzz_1e21_V_per_m2": -9.75, "asymmetry": 0.08, "Vzz_axis": "at 88° to its shortest bond (to Ag)", "isotope": "75As", "quadrupole_coupling_size_MHz": 73.3, "highest_NQR_line_MHz": 36.7}, "As2": {"Vzz_1e21_V_per_m2": 6.2, "asymmetry": 0.14, "Vzz_axis": "at 41° to its shortest bond (to Ag)", "isotope": "75As", "quadrupole_coupling_size_MHz": 46.6, "highest_NQR_line_MHz": 23.4}}}, "structure": {"cell": {"a": 6.417, "b": 5.921, "c": 6.529, "beta": 102.29}, "sites": [["Rb", "1a", 0, 0, 0], ["Rb", "1a", 0.3534, 0, 0.6665], ["Rb", "1b", 0.0827, 0.5, 0.3735], ["Na", "1b", 0.6931, 0.5, 0.6735], ["Ag", "2c", 0.5525, 0.2476, 0.201], ["As", "1a", 0.799, 0, 0.4656], ["As", "1b", 0.3319, 0.5, 0.9261]], "relaxed_in": "r²SCAN+rVV10", "starting_structure": "a calculated one from the Open Quantum Materials Database"}, "ground_state": {"method": "r²SCAN+rVV10", "program": "dft", "energy_above_hull_meV_per_atom": 32, "magnetic_order": "none"}, "notes_on_the_results": {"notes": ["By Löwdin's projections, As1's p orbital along the axis of Vzz holds 1.66 electrons, and the two across it 1.46 each on average; As2's p orbital along the axis of Vzz holds 1.44 electrons, and the two across it 1.55 each on average. These counts move charge from anions to cations, so they compare only between sites with like neighbours, and to about 0.03 electron. In our tests an imbalance of under 0.2 electron followed the gradient poorly."]}, "run_times": {"this_property": ["r²SCAN+rVV10 single point with electric field gradients (8 atoms, 168 k-points): 74 s on 4 vCPUs (Intel Xeon).", "r²SCAN+rVV10 single point (8 atoms, 168 k-points): 51 s on 4 vCPUs (Intel Xeon).", "Together these used 8.3 vCPU-minutes."]}}